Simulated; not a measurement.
{"formula": "MgRh2Ga", "space_group": "P4/mmm", "property": "relaxed structure and formation energy", "method": {"name": "r²SCAN", "program": "dft", "known_error": "On alloys and other crystals with few anions or none in our tests, it missed measured formation enthalpies by 0.05 eV per atom and volumes by 1.5% on average. Its competing phases and elements may have used any of our builds. Put on one zero, their energies agreed within 0.13 meV per atom in nine of ten, but about one magnetic run in fifty ended in another state."}, "notes": ["A learned potential took the relaxation's first steps, and DFT finished it. No distortion of lower symmetry was looked for, except any that an order of spins or orbitals brings, so the crystal may be unstable against one.", "The hull is built from a list of measured and predicted phases of these elements, in the same method. Most of those were relaxed by a learned potential and then loosely by DFT, which in a few left the potential's cell as it was.", "In our tests the cohesive energies of 22 transition metals missed by 0.4 eV per atom on average, and a compound carries its elements' errors in proportion.", "The states at the Fermi level are averaged over about 0.1 eV.", "The formation energy is relative to hcp Mg, fcc Rh and α-Ga."], "values": {"formation_energy_eV_per_atom": -0.712, "energy_above_hull_meV_per_atom": 19, "cohesive_energy_eV_per_atom": 4.57, "band_gap_eV": 0.0, "states_at_fermi_level_per_eV_per_atom": 0.27, "unenhanced_sommerfeld_coefficient_mJ_per_K2_per_mol_of_atoms": 0.64, "density_g_per_cm3": 8.86, "volume_Å3_per_atom": 14.05, "magnetic_order": "none", "dimensions_of_bonding": 3, "is_polar": false, "nearest_neighbours_Å": {"Rh–Ga": 2.58, "Mg–Rh": 2.69}, "neighbours": {"Mg": "8 Rh at 2.69 Å, 4 Mg at 3.04 Å and 2 Ga at 3.05 Å", "Rh": "4 Ga at 2.58 Å, 4 Mg at 2.69 Å and 5 Rh (1 at 2.86 and 4 at 3.04 Å)", "Ga": "8 Rh at 2.58 Å, 4 Ga at 3.04 Å and 2 Mg at 3.05 Å"}, "lowest_mixture_of_other_formulas": [{"formula": "Mg2Rh3Ga", "space_group": "P-3m1", "share_of_atoms": 0.5, "formation_energy_eV_per_atom": -0.651, "structure_is_by_analogy": true}, {"formula": "MgRh3Ga2", "space_group": "P-3m1", "share_of_atoms": 0.5, "formation_energy_eV_per_atom": -0.778, "structure_is_by_analogy": true}], "energy_above_that_mixture_meV_per_atom": 3}, "structure": {"cell": {"a": 3.035, "c": 6.103}, "sites": [["Mg", "1a", 0, 0, 0], ["Rh", "2h", 0.5, 0.5, 0.2658], ["Ga", "1b", 0, 0, 0.5]], "relaxed_in": "r²SCAN", "before_relaxation": {"source": "a calculated one from the Open Quantum Materials Database", "space_group": "P4/mmm", "cell": {"a": 3.067, "c": 6.168}, "sites": [["Mg", "1a", 0, 0, 0], ["Rh", "2h", 0.5, 0.5, 0.2652], ["Ga", "1b", 0, 0, 0.5]]}}, "notes_on_the_results": {"notes": ["The crystal lies 19 meV per atom above another structure of this formula, one from the Materials Project in space group Fm-3m. That structure has a formation energy of −0.731 eV per atom and 13.9 Å³ per atom, and is listed with 4 atoms in its primitive cell. On its own mesh of k-points, that structure's gap is zero in r²SCAN.", "No lower state came from starting with parallel spins."]}, "run_times": {"relaxation_and_ground_state": ["The learned potential PET-MAD, first guess at the structure, which DFT may not use (4 atoms): 14 s on 4 vCPUs (AMD EPYC).", "r²SCAN single point, 4 runs (4 atoms): from 5 s (512 k-points, light settings) to 8 s (512 k-points, spin-polarised, light settings) on 4 vCPUs (Intel Xeon), summing to 26 s.", "r²SCAN relaxation (4 atoms, 648 k-points, 6 steps): 9 s on 4 vCPUs (Intel Xeon).", "r²SCAN relaxation (4 atoms, 3,872 k-points, 4 steps): 9 s on 16 vCPUs (AMD EPYC).", "r²SCAN single point with band energies (4 atoms, 810 k-points, bands at 337 k-points): 11 s on 4 vCPUs (Intel Xeon).", "Together these used 6.4 vCPU-minutes."]}}